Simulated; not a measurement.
{"formula": "Ti4Co2Ni3", "space_group": "C2/m", "property": "orbital make-up of the electronic states", "method": {"name": "r²SCAN, with Löwdin's projections of the states", "program": "our DFT code", "known_error": "In our tests on 61 crystals, our DFT code and VASP agreed within 0.05 eV on a centre and 1 point on a share nine times in ten, but another choice of orbitals often changes a share by 10 to 60% of itself, and typically moves a centre by 0.1 eV, or by 0.3 for an early metal's d and 0.7 for a metal's p."}, "notes": ["Our DFT code projects the states on free atoms' orbitals, made orthogonal by Löwdin's method, and our own script averages over energy, so counts and shares are approximate.", "A shell's centre is the mean energy of the middle 80% of its filled states, over all its element's atoms, and its marks are the means around their 10% and 90% points. Its count includes its share of the bonds, so a formally empty shell has one too.", "Energies are from the Fermi level, and states are counted down to −12 eV, or −17 for Ti 3d. A shell may have gaps between its marks, so its centre is a mean and needn't be a level. Weight in a distant band can pull a mark far out, and the centre too.", "Densities of states are of both spins, and are converged to about 5%, except beside narrow peaks and in dips. Those at the Fermi level are averaged over about 0.1 eV, so beside a steep edge they take in its tail.", "The rest of the states lies in shells that aren't named, such as most elements' outer s, or in no orbital, as between the atoms. Most metals' empty p shells aren't projected on, so their neighbours' counts and shares take in part of that weight.", "The remaining notes are on the crystal's structure and ground state.", "r²SCAN puts the magnetic metals Cr, Fe and Co too low in energy beside many of their compounds, so one that has been made can seem unstable, most of all where that element is among its competing phases.", "r²SCAN can give a metal moments that are too large, or that the real one lacks, and can choose the wrong order."], "values": {"filled_shells": {"Ti 3d": {"electrons_per_atom": 3.0, "centre_eV": -2.22, "lower_mark_eV": -4.2, "upper_mark_eV": -0.4}, "Co 3d": {"electrons_per_atom": 7.8, "centre_eV": -2.49, "lower_mark_eV": -3.9, "upper_mark_eV": -1.1}, "Ni 3d": {"electrons_per_atom": 8.8, "centre_eV": -2.34, "lower_mark_eV": -3.7, "upper_mark_eV": -1.0}}, "states_at_the_fermi_level_per_eV_per_atom": 0.66, "mean_states_per_eV_per_atom_in_ranges_from_the_fermi_level": {"−1.5 to 0 eV": 1.04, "−0.3 to 0 eV": 0.67, "0 to 0.3 eV": 0.67, "0 to 1.5 eV": 1.07}, "shares_at_the_fermi_level_percent": {"Ti 3d": 55, "Ni 3d": 20, "Co 3d": 12, "the rest": 13}, "states_at_the_fermi_level_per_eV_per_atom_of_its_element": {"Ti 3d": 0.81, "Co 3d": 0.36, "Ni 3d": 0.39}}, "structure": {"cell": {"a": 7.759, "b": 3.937, "c": 7.752, "beta": 100}, "sites": [["Ti", "4i", 0.034, 0, 0.3377], ["Ti", "4i", 0.3421, 0, 0.1143], ["Co", "4i", 0.3111, 0, 0.7777], ["Ni", "2a", 0, 0, 0], ["Ni", "4i", 0.3392, 0, 0.4534]], "relaxed_in": "r²SCAN", "starting_structure": "a calculated one from the Alexandria database"}, "ground_state": {"method": "r²SCAN", "program": "our DFT code", "energy_above_hull_meV_per_atom": 120, "magnetic_order": "ferrimagnetic"}, "notes_on_the_results": {"notes": ["Within 1.5 eV of the Fermi level the density of states, per eV and atom and averaged over about 0.1 eV, is highest (1.61) at −1.15 eV. Within 1.5 eV of the Fermi level it is lowest (0.62) at +0.10 eV."]}, "run_times": {"this_property": ["Our DFT code, r²SCAN single point with density of states (9 atoms, 500 k-points, 3,249-point k-mesh for the density of states, spin-polarised): 2.1 min on 16 vCPUs (AMD EPYC)."]}}